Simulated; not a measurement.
{"material": "amorphous Ge₃₁Sb₂₃Te₃₀Se₁₆", "family": "infrared chalcogenide glasses", "design": {"base": "Ge", "second": "Te", "second_percent": 30, "third": "Se", "third_percent": 16, "fourth": "Sb", "fourth_percent": 23}, "nominal_atomic_percent": {"Ge": 31.0, "Sb": 23.0, "Se": 16.0, "Te": 30.0}, "method": "A learned potential (a NEP) cooled 6 melts of about 100 atoms (starting temperature 1200 K) at 0.7 K/ps, under 0.3 GPa, and another, PET-MAD, annealed them. r²SCAN+rVV10 then relaxed each glass's atoms and volume at 0 K. The melts were cooled under a load, which was chosen to bring six trial glasses near their measured densities. So fast a quench leaves more disorder than a real glass has, and the composition may really crystallise or unmix. The cells were relaxed in r²SCAN+rVV10 at one k-point, without spin, first by VASP and then more tightly by our DFT code, which moved a cell's atoms by up to 2.03 Å. The density, the neighbours, the spectrum and HSE06's levels are our DFT code's, of the cells as it left them. The moduli, the formation energy and any dielectric constant are VASP's, of the cells as VASP had left them. A cell counts as relaxed if no force is over 0.15 eV/Å. A learned potential proposes how the ions follow a strain or a field, and directions in which it slides are pinned. That can leave one cell's modulus a fifth too high. The moduli are Voigt's averages, an upper bound. Neighbours are counted within 0.4 Å of the sum of their covalent radii but not across four-membered rings, and their means are over the atoms. The mean bond length averages each kind of bond's median. The formation energy is from the elements' crystals and molecules, whose runs had their own cutoff and k-meshes, with no correction. The electrons' responses are plain r²SCAN's. The spectrum is our DFT code's, of independent electrons on a 2×2×2 mesh, with the empty bands raised by HSE06's shift. Tauc's line is fitted where α is 100,000 to 400,000 per cm. The index is at 1550 nm, from that spectrum alone. The index leaves out the defects' absorption, below the Tauc gap or under 0.25 eV in r²SCAN. A nearly gapless cell's index can be a fifth from the others'. In plain r²SCAN the mean gap of the cells is 0.50 eV at Γ, but 0.31 eV on the spectrum's mesh, so a gap at Γ can overstate a cell's band gap.", "check_against_measurements": {"summary": "Against measurements on chalcogenide films and glasses, this method's mean error, and its root-mean-square error in a change, were: density 3% low and 4% (32 cases, and 1 with no value); Young's modulus 14% low and 20% (32 cases); index 7% high and 11% (18 cases); dielectric constant κ 4% high and 24% (8 cases, and 2 with no value); Tauc gap 22% low and 29% (27 cases). Over amorphous materials of all sorts, they were 1% high and 2% for 50 bond lengths, and 1% high and 13% for 53 coordination numbers. Between like materials the Tauc gap did no better than predicting no change. There were too few cases to judge dielectric constant κ. No formation energy or thermal conductivity was compared. The check didn't have our DFT code's relaxation, spectra and levels, so the errors with those are untested.", "properties": {"density": {"bar": "met", "least_change_taken_as_resolved": "10%"}, "Young's modulus": {"bar": "missed, with an error in a change of 20%, against a bar of 13% and 44% for predicting no change", "least_change_taken_as_resolved": "22%"}, "refractive index": {"bar": "missed, with an error in a change of 11%, against a bar of 3.5% and 22% for predicting no change", "least_change_taken_as_resolved": "13%"}, "mean bond length": {"bar": "missed, with an error in a change of 2.7% among films, against a bar of 2% and 22% for predicting no change", "least_change_taken_as_resolved": "4%"}, "mean coordination number": {"bar": "missed, with an error in a change of 13% (15% among films), against a bar of 10% and 69% for predicting no change", "least_change_taken_as_resolved": "17%"}}, "failed": {"Tauc gap, between like materials": "an error in a change of 29%, against a bar of 9% and 24% for predicting no change"}}, "density_g_per_cm3": {"mean": 5.451, "standard_error": 0.043, "cells": 6}, "youngs_modulus_gpa": null, "refractive_index": null, "tauc_gap_ev": {"mean": 0.586, "standard_error": 0.056, "cells": 6}, "mean_coordination": {"mean": 2.913, "standard_error": 0.014, "cells": 6}, "mean_bond_length_angstrom": {"mean": 2.681, "standard_error": 0.006, "cells": 6}, "formation_energy_ev_per_atom": {"mean": 0.012, "standard_error": 0.002, "cells": 6}, "reuss_lower_bound_on_youngs_modulus_gpa": null, "neighbours": {"Ge": {"Ge": {"number": 0.806, "median_distance_angstrom": 2.515}, "Sb": {"number": 0.5, "median_distance_angstrom": 2.705}, "Se": {"number": 0.876, "median_distance_angstrom": 2.449}, "Te": {"number": 1.43, "median_distance_angstrom": 2.701}}, "Sb": {"Ge": {"number": 0.674, "median_distance_angstrom": 2.705}, "Sb": {"number": 1.029, "median_distance_angstrom": 2.901}, "Se": {"number": 0.37, "median_distance_angstrom": 2.648}, "Te": {"number": 1.116, "median_distance_angstrom": 2.869}}, "Se": {"Ge": {"number": 1.698, "median_distance_angstrom": 2.449}, "Sb": {"number": 0.531, "median_distance_angstrom": 2.648}}, "Te": {"Ge": {"number": 1.478, "median_distance_angstrom": 2.701}, "Sb": {"number": 0.856, "median_distance_angstrom": 2.869}}}, "spectrum": {"note": "Near and below the gap it includes the defect states that so fast a quench leaves. There one cell's transition can dominate, and so coarse a mesh can exaggerate it. Points that those lowest transitions dominate are left out.", "photon_energy_ev": [0.1, 1.1, 1.6, 2.1, 2.6, 3.1, 3.6], "epsilon_2": [0.0, 7.555, 12.728, 15.503, 16.613, 16.391, 15.536]}, "each_cells_hse06_gap_between_levels_at_gamma_ev": [0.696, 0.677, 0.726, 0.642, 0.665, 0.92], "hse06_shift_of_the_spectrum_ev": 0.272, "each_cells_refractive_index": [4.279, 4.814, 4.491, null, 4.508, 4.277], "notes_on_the_results": {"why_null": "Values of refractive_index and each_cells_refractive_index that aren't known to be sound are left out. Values of youngs_modulus_gpa and reuss_lower_bound_on_youngs_modulus_gpa that aren't known to be sound are left out.", "remarks": ["Cell 1 gave no response to a field. The electrons didn't reach self-consistency.", "Cell 3 gave no response to a field. As VASP had left it, its Born charges missed their sum rule by over 0.1 e an atom, as a stalled run's can, and it is left out.", "Cell 4 gave no response to a field. As VASP had left it, its gap in r²SCAN is under 0.25 eV on the spectrum's finer mesh, which is too narrow for a finite field, and its response is left out.", "HSE06's highest filled and lowest empty levels at Γ may be a defect's.", "HSE06's shift is how much further apart it puts the six levels on each side of the gap, on average, than r²SCAN does.", "Tauc's line is fitted to the cells' mean r²SCAN spectrum of independent electrons, raised by HSE06's shift, where α is 100,000 to 400,000 cm⁻¹.", "The cells that have a spectrum have a mean density of 5.451 g/cm³."]}, "run_times": ["melt and quench on a learned NEP in LAMMPS, and an anneal on PET-MAD-S 1.6, 6 runs (97 to 103 atoms): 703 to 1,381 s each on 4 vCPUs (AMD EPYC, Intel Xeon).", "r²SCAN+rVV10 relaxation in our DFT code, 6 runs (97 to 103 atoms): 74 to 633 s each on 8 vCPUs (AMD EPYC, Intel Xeon).", "r²SCAN optical spectrum and HSE06 levels in our DFT code, 6 runs (97 to 103 atoms): 136 to 183 s each on 16 vCPUs (AMD EPYC, Intel Xeon)."]}